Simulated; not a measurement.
{"formula": "In4Se3S2", "space_group": "C2/m", "property": "lattice thermal conductivity", "of": {"temperature_K": 600}, "method": {"name": "the phonons' Boltzmann equation with three-phonon, four-phonon and isotope scattering but none by electrons, and wave-like tunnelling between branches, on forces from r²SCAN+rVV10", "program": "The DFT code, phono3py 4.13 and FourPhonon 1.3, with our own scripts for the force constants", "known_error": "In our tests near 300 K, some in PBEsol, crystals that were too anharmonic for this method or had imaginary modes came out at 0.3 to 4 times the measured value."}, "notes": ["The crystal is taken as perfectly ordered, and any mixing of its elements on one kind of site, as in a solid solution, would usually lower the conductivity, and greatly if their masses differ widely.", "An element's sites are numbered in the order in which the structure lists them.", "The supercells' electrons are smeared by 0.2 eV, which weakens any anomaly that comes from the Fermi surface.", "Wavevectors q are in the reciprocal axes of the conventional cell."], "caution": "Some of these results are doubtful; see the notes after them.", "values": {"conductivity_W_per_m_K": null}, "structure": {"cell": {"a": 13.276, "b": 3.928, "c": 9.777, "beta": 120.74}, "sites": [["In", "4i", 0.2048, 0, 0.3176], ["In", "4i", 0.3993, 0, 0.1067], ["Se", "2a", 0, 0, 0], ["Se", "4i", 0.1943, 0, 0.7908], ["S", "4i", 0.3886, 0, 0.6094]], "relaxed_in": "r²SCAN+rVV10", "starting_structure": "a calculated one from the Alexandria database"}, "ground_state": {"method": "r²SCAN+rVV10", "program": "dft", "energy_above_hull_meV_per_atom": 57, "magnetic_order": "none"}, "notes_on_the_results": {"notes": ["The conductivity isn't settled, since in displacements as large as thermal motion's at 600 K the cubic forces are 33.7% of the harmonic ones, and we trust force constants of the lattice at rest only up to 30%. Its phonons' widths are on average 7.5% of their frequencies. The fitted force constants give no imaginary phonon.", "The solution itself came to 0.80 W/(m K), as a mean over directions. That and the figures below may be far off, and count as no values. In our tests, crystals that were too anharmonic mostly came out at 0.4 to 0.9 times their measured conductivities, but CuI at 4 times. The force constants were fitted to the forces in 158 randomly displaced supercells, without the long-range forces of Born charges, which need a gap.", "By direction, the solution came to 0.72 W/(m K) along a, 1.13 along b and 0.64 along c, and its principal values are 0.54, 0.73 and 1.13. The lowest lies 15° from the normal to a and b.", "In r²SCAN+rVV10 the crystal has no gap, or one of under 0.1 eV. Heat that electrons carry, which is most of a good metal's, is left out, and so is their scattering of phonons. In our test, InAs, InSb and black phosphorus, whose calculated gaps are under 0.1 eV, came within 13% of their measured conductivities. Cu, TiC and θ-TaN came within 15% of the lattice's part in published calculations that have that scattering, but W was 4 times as high. Al was about 2 to 3.5 times as high as published even without it. TiN, HfN, TaC and NbC, which were checked for their high values, were 4 to 9 times as high as published lattice parts.", "The heat capacity is 1.68 MJ/(m³ K). In displacements as large as classical thermal motion's, the cubic forces are 34% of the harmonic ones. The strongest bonds set that figure, which says little of a loosely held atom. Over all the modes, most of which carry little heat, the phonons' widths are on average 7.5% of their frequencies, and would be 4.6% without four-phonon scattering. Four-phonon collisions make 17% of the scattering of those that carry the heat.", "Half of the heat is carried by phonons below 35 cm⁻¹, and nine tenths below 102, in a spectrum that reaches 264 and whose widest gap runs from 173 to 199. Half is carried by free paths of over 8.8 nm, in modes that hold 0.79% of the heat capacity. Half is carried by phonons that are faster than 1.9 km/s, and half by those that live longer than 4.0 ps. These medians follow whichever modes still carry the heat, so more scattering can raise them. Those figures are of the mean over directions. In the worst one, half of the heat is carried by modes that hold 0.42% of the heat capacity, and the carriers' velocities have a median component that way of 1.2 km/s, and their lifetimes a median of 4.7 ps. In the best, those are 0.63%, 1.5 km/s and 3.3 ps.", "By frequency, in steps of 20 cm⁻¹ from zero, the shares of the heat are 17, 37, 19, 10, 6, 4 and 2%, with 4% above 140. By branch, counted from the lowest at each wavevector, the first 6 carry 26, 22, 26, 3, 3 and 3%, and the other 21 together 17%.", "These are the 8 modes with the largest shares of the heat on this mesh of 1,050 wavevectors, each with its number of equivalent wavevectors, its frequency, speed and lifetime, and their joint share: branch 1 at q = (0, 1/15, 0), ×2, 12 cm⁻¹, 2.1 km/s, 71 ps, 3.5%; branch 3 at q = (1/5, 0, −1/7), ×2, 20 cm⁻¹, 3.5 km/s, 26 ps, 3.3%; branch 3 at q = (1/5, 1/15, 0), ×4, 32 cm⁻¹, 3.9 km/s, 9.2 ps, 2.6%; branch 3 at q = (0, 1/15, 0), ×2, 25 cm⁻¹, 4.3 km/s, 12 ps, 2.6%; branch 2 at q = (1/5, 1/15, −1/7), ×4, 17 cm⁻¹, 2.1 km/s, 31 ps, 2.5%; branch 3 at q = (0, 1/15, 1/7), ×4, 32 cm⁻¹, 3.8 km/s, 8.4 ps, 2.3%; branch 1 at q = (1/5, 1/15, −1/7), ×4, 15 cm⁻¹, 1.9 km/s, 33 ps, 2.1%; branch 1 at q = (1/5, 0, −1/7), ×2, 11 cm⁻¹, 1.9 km/s, 47 ps, 1.9%. The modes nearest Γ also stand for the longer waves that the mesh misses, so their shares, and those of the lowest frequencies, depend on the mesh. The four-phonon rates are sampled at random, so the lifetime and share of a mode that is scattered mostly that way can be far off.", "It would be 19% higher without four-phonon scattering, the same with one isotope of each element, and 1% lower by relaxation times, which treat every collision as resisting the flow. Tunnelling between modes gives 24% of it, or 0.19 W/(m K), which is left out of the shares of the heat above. Our own correction for the longest sound waves, which phono3py's mesh samples poorly, gives 10% of the conductivity. In grains of 100 nm, whose walls scatter every phonon, it is 0.70 W/(m K), or 87% as much. Of the heat in those grains, tunnelling aside, half is carried below 42 cm⁻¹ and nine tenths below 110, and the lowest three branches carry 69%. With the bulk crystal's tunnelling, the conductivity within such a grain is 0.62 W/(m K) along a, 0.98 along b and 0.54 along c. Tunnelling isn't calculated again for the mean values without four-phonon scattering, with one isotope of each element and in grains, but is held at 0.19 W/(m K).", "By the fitted force constants, the lowest optical mode at Γ is 58 cm⁻¹, moving the atoms mostly along a, with 76% of its kinetic energy on In (63% on In1 and 13% on In2), 12% on Se (12% on Se2) and 12% on S; and the lowest mode of the waves that double the cell, at q = (0, 0, 1/2), is 27 cm⁻¹, moving the atoms mostly along a, with 64% of its kinetic energy on In (33% on In1 and 31% on In2) and 29% on Se (20% on Se2). Under 40 cm⁻¹ the fit can be off by tens of cm⁻¹, and can hide a weak instability.", "At 600 K its phonons are strongly damped. Heat then also shifts their frequencies, which is left out, and can change the value by a third or more.", "A separate calculation of its harmonic spectrum, by frozen waves, found no imaginary mode at its own wavevectors."]}, "run_times": {"this_property": ["Drawing of randomly displaced supercells: 1 s on 4 vCPUs (Intel Xeon).", "r²SCAN+rVV10 single point, 162 runs: from 16 s (36 atoms, 18 k-points) to 66 s (45 atoms, 40 k-points) on 16 vCPUs (AMD EPYC), summing to 79 min.", "phono3py and FourPhonon, phonon Boltzmann transport with three-phonon scattering and randomly sampled four-phonon processes, after a fit of force constants to given forces (9 atoms, 1,050 three-phonon q-points): 4.0 min on 16 vCPUs (AMD EPYC).", "Together these used 22 vCPU-hours."]}}